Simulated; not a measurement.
{"formula": "CoAl5", "space_group": "I4/mcm", "property": "Bader charges", "method": {"name": "r²SCAN, with Bader's analysis of an all-electron density by linearised augmented plane waves (LAPW), on the structure that was relaxed by PAW", "program": "The DFT code, after a first analysis in the DFT code", "known_error": "LAPW is used since a transition metal here has several Al neighbours, and the boundary between them is sensitive to the density near Al. We give no figure for LAPW's own error, and these values are for one functional, one volume and one k-mesh, and for its default basis. The DFT code warns that the density near some atoms is so flat that even a small error or strain could create a maximum there, and change an atom's charge by over 1 e."}, "notes": ["Sites are numbered by element in the order of the structure's list, and are given only where an element's atoms differ by 0.05 e or more.", "A Bader charge is not an oxidation state: in a salt it's usually smaller, and in an alloy it also counts how the atoms share the space.", "Our own script averages the atoms' charges, and gives any maximum of the density on a bond between two like atoms of a non-metal or metalloid to those atoms.", "Electrons between the atoms, as in an electride, count as an atom's unless the density has a maximum there.", "The remaining notes are on the crystal's structure and ground state.", "r²SCAN puts the magnetic metals Cr, Fe and Co too low in energy beside many of their compounds, so one that has been made can seem unstable, most of all where that element is among its competing phases."], "values": {"mean_charges_e": {"Co": -4.83, "Al": 0.97}, "charges_of_unlike_sites_e": {"Al1": 1.46, "Al2": 0.84}, "mean_basin_volumes_Å3": {"Co": 32.1, "Al": 11.9}}, "structure": {"cell": {"a": 6.228, "c": 9.465}, "sites": [["Co", "4a", 0, 0, 0.25], ["Al", "4c", 0, 0, 0], ["Al", "16l", 0.1566, 0.6566, 0.1458]], "relaxed_in": "r²SCAN", "starting_structure": "a calculated one, made by putting other elements into a structure from the Materials Project or the Crystallography Open Database and relaxing it with the learned potential PET-OMat"}, "ground_state": {"method": "r²SCAN", "program": "dft", "energy_above_hull_meV_per_atom": 30, "magnetic_order": "none"}, "notes_on_the_results": {"notes": ["No other run in this record confirms LAPW's figures."]}, "run_times": {"this_property": ["r²SCAN single point with Bader charges (12 atoms, 8×8×8 k-mesh): 56 s on 4 vCPUs (AMD EPYC).", "r²SCAN all-electron LAPW single point with Bader charges (12 atoms, 8×8×8 k-mesh): 42 s on 16 vCPUs (Intel Xeon).", "Together these used 15 vCPU-minutes."]}}